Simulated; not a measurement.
{"formula": "In2VTe4", "space_group": "P-3m1", "property": "phonon spectrum", "method": {"name": "harmonic phonons by finite displacements in r²SCAN+rVV10", "program": "The DFT code for the forces and phonopy 4.13 for the interpolation, with our own scripts for the force constants and sums", "known_error": "In our tests of r²SCAN on magnetic insulators, mostly with a U, the highest optical frequency at Γ, without any longitudinal shift, was typically 1% from the measured one and at worst 35% (17 crystals), and the entropy, which lacks the spins' part, up to 22% too low (4)."}, "notes": ["The force constants are from frozen waves at 4 distinct wavevectors, on a superlattice that is at least 8 Å across.", "The LO–TO splitting is from Born charges and ε∞ found by perturbation theory with PBEsol+U, on the crystal as relaxed in PBEsol+U, with a U of 2.4 eV on V, so the longitudinal modes and the highest frequency are less sure than the rest.", "The optical frequencies at Γ are without the shift of the longitudinal modes.", "The sums over the modes are given whether or not the crystal survives to each temperature, and leave out anharmonicity, thermal expansion and the spins' part.", "An instability between the calculated wavevectors could be missed, as could a weak one to a uniform strain.", "The Debye temperature is that of a Debye spectrum with the same mean frequency, and can lie far from the usual one, which rests on the sound waves.", "The dispersion's lines are in the reciprocal axes of the conventional cell, and run from Γ up to the wave that doubles the primitive cell. A point with * is interpolated, which is least sure for the lowest branches, and can make a real mode imaginary. At ζ = 0 the longitudinal modes have their shift for that direction. On a superlattice under 10 Å across, a low mode with * can be off by half or more, as one was in our test of HfVGe.", "The values leave out spin–orbit coupling.", "The remaining notes are on the crystal's structure and ground state.", "Without a U, the gap in r²SCAN+rVV10 of a compound with moments on an open d shell can be several times too narrow.", "r²SCAN+rVV10 can choose the wrong magnetic order, or give one to a crystal that really has none."], "caution": "Some of these results are doubtful; see the notes after them.", "structure": {"cell": {"a": 4.322, "c": 14.255}, "sites": [["In", "2d", "1/3", "2/3", 0.2863], ["V", "1a", 0, 0, 0], ["Te", "2d", "1/3", "2/3", 0.0948], ["Te", "2d", "1/3", "2/3", 0.6187]], "relaxed_in": "r²SCAN+rVV10", "starting_structure": "a calculated one, made by putting other elements into a structure from the Materials Project or the Crystallography Open Database and relaxing it with the learned potential PET-OMat"}, "values": {"has_imaginary_modes": false, "highest_frequency_cm-1": 220, "optical_frequencies_at_gamma_cm-1": [25, 25, 29, 29, 63, 99, 99, 111, 138, 142, 142, 142, 142, 183, 203, 208, 217, 217], "highest_longitudinal_frequency_at_gamma_cm-1": 219, "frequencies_at_zone_boundary_cm-1": {"A": [12, 12, 19, 19, 23, 30, 30, 56, 99, 99, 113, 138, 142, 142, 142, 142, 185, 206, 208, 217, 217], "M": [41, 45, 50, 61, 63, 64, 69, 98, 100, 115, 131, 134, 142, 144, 156, 158, 175, 196, 197, 208, 216], "L": [43, 43, 50, 58, 63, 68, 68, 98, 99, 115, 132, 133, 142, 144, 155, 159, 175, 196, 197, 208, 216]}, "dispersion_cm-1": {"(ζ, 0, 0)": {"ζ = 0": [0, 0, 0, 25, 25, 29, 29, 63, 99, 99, 111, 138, 142, 142, 142, 157, 183, 203, 208, 217, 219], "ζ = 1/8*": [14, 16, 29, 32, 35, 40, 46, 65, 97, 99, 115, 135, 142, 142, 147, 159, 182, 202, 206, 216, 220], "ζ = 1/4*": [29, 32, 36, 47, 48, 57, 66, 83, 98, 99, 121, 131, 142, 143, 154, 160, 179, 199, 201, 213, 219], "ζ = 3/8*": [38, 43, 47, 53, 58, 62, 73, 99, 100, 106, 128, 131, 142, 144, 156, 159, 176, 196, 198, 209, 217], "ζ = 1/2": [41, 45, 50, 61, 63, 64, 69, 98, 100, 115, 131, 134, 142, 144, 156, 158, 175, 196, 197, 208, 216]}, "(ζ, ζ, 0)": {"ζ = 0": [0, 0, 0, 25, 25, 29, 29, 63, 99, 99, 111, 138, 142, 142, 142, 157, 183, 203, 208, 217, 219], "ζ = 1/6*": [35, 42, 45, 50, 54, 58, 66, 86, 96, 103, 122, 130, 144, 145, 154, 159, 178, 198, 200, 212, 217], "ζ = 1/4*": [47, 47, 52, 62, 66, 69, 79, 95, 97, 111, 127, 129, 148, 150, 153, 155, 175, 195, 196, 210, 214], "ζ = 1/3*": [48, 48, 56, 56, 73, 78, 95, 96, 96, 111, 128, 128, 150, 150, 151, 153, 174, 195, 195, 211, 211], "ζ = 1/2": [41, 45, 50, 61, 63, 64, 69, 98, 100, 115, 131, 134, 142, 144, 156, 158, 175, 196, 197, 208, 216]}, "(0, 0, ζ)": {"ζ = 0": [0, 0, 0, 25, 25, 29, 29, 63, 99, 99, 111, 138, 142, 142, 142, 142, 185, 207, 208, 217, 217], "ζ = 1/8*": [4, 4, 8, 24, 24, 29, 29, 62, 99, 99, 111, 138, 142, 142, 142, 142, 185, 207, 208, 217, 217], "ζ = 1/4*": [8, 8, 15, 22, 22, 30, 30, 59, 99, 99, 112, 138, 142, 142, 142, 142, 185, 207, 208, 217, 217], "ζ = 3/8*": [11, 11, 20, 20, 21, 30, 30, 57, 99, 99, 113, 138, 142, 142, 142, 142, 185, 206, 208, 217, 217], "ζ = 1/2": [12, 12, 19, 19, 23, 30, 30, 56, 99, 99, 113, 138, 142, 142, 142, 142, 185, 206, 208, 217, 217]}}, "density_of_states": {"bin_width_cm-1": 20, "percent_of_modes": [1, 6, 17, 10, 9, 6, 9, 19, 4, 8, 12]}, "mean_frequency_cm-1": 120, "mean_frequency_by_element_cm-1": {"In": 116, "V": 184, "Te": 105}, "debye_temperature_of_the_mean_frequency_K": 229, "widest_gap_cm-1": 13, "branch_groups": [{"branches": 16, "range_cm-1": [0, 161], "kinetic_energy_percent": {"Te": 67, "In": 30}}, {"branches": 1, "range_cm-1": [174, 185], "kinetic_energy_percent": {"V": 79, "Te": 12}}, {"branches": 4, "range_cm-1": [195, 220], "kinetic_energy_percent": {"V": 45, "Te": 28, "In": 27}}], "zero_point_energy_meV_per_atom": 22.2, "vibrational_free_energy_meV_per_atom": {"50 K": 21, "100 K": 14, "200 K": -14, "298 K": -53, "600 K": -217, "1000 K": -495}, "vibrational_entropy_J_per_K_mol_atoms": {"50 K": 7.9, "100 K": 18.6, "200 K": 33.5, "298 K": 43.0, "600 K": 60.1, "1000 K": 72.8}, "isochoric_heat_capacity_J_per_K_mol_atoms": {"50 K": 11.5, "100 K": 19.1, "200 K": 23.2, "298 K": 24.1, "600 K": 24.7, "1000 K": 24.9}, "isochoric_specific_heat_at_298_K_J_per_g_K": 0.213, "mean_on_site_force_constant_N_per_m": {"In": 116, "V": 109, "Te": 101}, "rms_displacement_along_one_axis_at_298_K_Å": {"In": 0.129, "V": 0.109, "Te": 0.119}, "rms_displacement_along_one_axis_at_0_K_Å": {"In": 0.043, "V": 0.047, "Te": 0.041}, "rms_displacement_by_axis_at_298_K_Å": {"In": {"c": 0.119, "perpendicular to c": 0.134}, "V": {"c": 0.111, "perpendicular to c": 0.108}, "Te": {"c": 0.121, "perpendicular to c": 0.118}}}, "ground_state": {"method": "r²SCAN+rVV10", "program": "dft", "energy_above_hull_meV_per_atom": 0, "magnetic_order": "antiferromagnetic", "kind_of_order_is_decided_in_this_method": false}, "notes_on_the_results": {"notes": ["The zone's boundary is listed only where a wave doubles the cell. The softest mode there has 69% of its kinetic energy on Te and 22% on In, and moves the atoms mostly perpendicular to c.", "The displacements are rough, since they rest on long waves that slide layers, chains or molecules past one another.", "The forces are those of its calculated antiferromagnetic order at 0 K.", "The remaining notes are on the crystal's structure and ground state.", "The magnetic order is undecided, since the lowest states are too close to rank with confidence.", "The gap depends on the order: in r²SCAN+rVV10 and on the same k-points, another state, with a net moment of 3.0 μB per formula unit, has a gap that is 0.20 eV narrower."]}, "run_times": {"this_property": ["r²SCAN+rVV10 single point, 29 runs (spin-polarised): from 15 s (14 atoms, 144 k-points) to 1.7 min (28 atoms, 72 k-points) on 16 vCPUs, summing to 32 min.", "PBEsol+U single point, 5 runs (14 atoms, spin-polarised): from 9 s (27 k-points) to 19 s (200 k-points) on 4 vCPUs, summing to 55 s.", "PBEsol+U search for the lowest filling of the orbitals, 2 runs (14 atoms, 16 k-points, spin-polarised, light settings): 5 to 9 s each on 4 vCPUs (Intel Xeon 6975P-C).", "PBEsol+U relaxation, 2 runs (14 atoms, spin-polarised): 20 s (49 k-points, 8 steps) and 45 s (144 k-points, 2 steps) on 4 vCPUs.", "PBEsol+U single point with band energies, 2 runs (14 atoms, 144 k-points, spin-polarised): 16 s (bands at 3 k-points) and 38 s (bands at 46 k-points) on 4 vCPUs (AMD EPYC 9R45).", "PBEsol+U DFPT permittivity and Born charges with their ground state, 2 runs (14 atoms, spin-polarised): 9.4 min (144 k-points, 432-point k-mesh for the field's response in a reduced basis) and 1.7 h (441 k-points) on 32 vCPUs.", "phonopy, phonon spectrum and thermal properties from given force constants (7 atoms): 3 s on 4 vCPUs (AMD EPYC).", "phonopy, phonon density of states from given force constants (7 atoms): 2 s on 4 vCPUs (AMD EPYC).", "phonopy, phonon dispersion from given force constants (7 atoms): 2 s on 4 vCPUs (AMD EPYC).", "Together these used 68 vCPU-hours."]}}